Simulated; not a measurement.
{"formula": "Sc4Rh2Pt3", "space_group": "C2/m", "property": "electric field gradients and quadrupole couplings", "method": {"name": "r²SCAN", "program": "dft", "known_error": "These runs use's own PAW data, which differ from the ground state's."}, "notes": ["The gradients are for atoms at rest. Vzz is the tensor's principal value of largest size. A coupling is the size of eQVzz/h, for the isotope's tabulated quadrupole moment Q (Stone, IAEA, INDC(NDS)-0833, 2021). A site's number counts its element's sites in the structure's order.", "Spin–orbit coupling is left out, which can move the gradients at and beside Pt. In our tests it moved some heavy elements' by next to nothing, and Bi's in Bi₂Se₃ by over half."], "caution": "Some of these results are doubtful; see the notes after them.", "values": {"sites": {"Sc1": {"Vzz_1e21_V_per_m2": 2.71, "asymmetry": 0.41, "isotope": "45Sc", "quadrupole_coupling_size_MHz": 14.4, "highest_NQR_line_MHz": 3.03}, "Sc2": {"Vzz_1e21_V_per_m2": -2.55, "asymmetry": 0.03, "isotope": "45Sc", "quadrupole_coupling_size_MHz": 13.6, "highest_NQR_line_MHz": 2.91}, "Rh": {"Vzz_1e21_V_per_m2": -9.38, "asymmetry": 0.47}, "Pt1": {"Vzz_1e21_V_per_m2": 20.3, "asymmetry": 0.67, "Vzz_axis": "at 49° to its shortest bond (to Sc)"}, "Pt2": {"Vzz_1e21_V_per_m2": 10.0, "asymmetry": 0.74, "Vzz_axis": "at 76° to its shortest bond (to Sc)"}}}, "structure": {"cell": {"a": 8.558, "b": 4.161, "c": 8.609, "beta": 97.83}, "sites": [["Sc", "4i", 0.0337, 0, 0.337], ["Sc", "4i", 0.3387, 0, 0.1143], ["Rh", "4i", 0.3198, 0, 0.7851], ["Pt", "2a", 0, 0, 0], ["Pt", "4i", 0.343, 0, 0.4307]], "relaxed_in": "r²SCAN", "starting_structure": "a calculated one from the Alexandria database"}, "ground_state": {"method": "r²SCAN", "program": "dft", "energy_above_hull_meV_per_atom": 86, "magnetic_order": "none"}, "notes_on_the_results": {"notes": ["By Löwdin's projections in the DFT code, Pt1's d orbitals hold 9.01 electrons, and dxy + dx²−y² − (dxz + dyz)/2 − dz² is −0.02, with z along the axis of Vzz; Pt2's d orbitals hold 9.03 electrons, and dxy + dx²−y² − (dxz + dyz)/2 − dz² is +0.02, with z along the axis of Vzz. These counts move charge from anions to cations, so they compare only between sites with like neighbours, and to about 0.03 electron. A positive imbalance makes Vzz more positive, but uneven p orbitals, which aren't counted, often outweigh it.", "The gradient at Pt1 and Pt2 is what is left of large parts that cancel.", "At Sc1, Sc2 and Rh, a coarser mesh of k-points may change the gradient by up to a quarter, or by 0.04 × 10²¹ V/m² where it is small.", "We haven't compared a gradient at Pt1 and Pt2 with measurement, so the known error doesn't cover it."]}, "run_times": {"this_property": ["r²SCAN single point with electric field gradients (9 atoms, 2,560 k-points): 79 s on 16 vCPUs (Intel Xeon).", "r²SCAN single point with electric field gradients on a coarser k-mesh as a check (9 atoms, 1,296 k-points): 65 s on 4 vCPUs (Intel Xeon).", "r²SCAN single point (9 atoms, 588 k-points): 14 s on 16 vCPUs (AMD EPYC).", "Together these used 29 vCPU-minutes."]}}